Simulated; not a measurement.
{"formula": "TiFe", "space_group": "Pm-3m", "property": "relaxed structure and ground state", "method": {"name": "BLYP", "program": "dft", "in_general": "The crystal is relaxed with density functional theory in a plane-wave PAW code, using BLYP, a GGA functional, with spin. DFT starts from a learned potential's guess (PET-MAD or PET-OMat) where that lies near the starting structure, and from the starting structure too where the guess goes far. A few collinear magnetic orders are tried wherever a moment survives, and the relaxation keeps the starting symmetry unless such an order lowers it. All this is at 0 K, for perfectly ordered crystals, without zero-point energy, spin–orbit coupling, a Hubbard U or long-range dispersion forces."}, "structure": {"cell": {"a": 2.985}, "sites": [["Ti", "1a", 0, 0, 0], ["Fe", "1b", 0.5, 0.5, 0.5]], "relaxed_in": "BLYP", "starting_structure": "a measured one from the Crystallography Open Database", "before_relaxation": {"space_group": "Pm-3m", "cell": {"a": 2.976}, "sites": [["Ti", "1a", 0, 0, 0], ["Fe", "1b", 0.5, 0.5, 0.5]]}}, "values": {"volume_Å3_per_atom": 13.3, "density_g_per_cm3": 6.47, "formation_energy_eV_per_atom": -0.44, "band_gap_eV": 0.0, "magnetic_order": "none"}, "measured": ["Measured at an unlisted temperature: a = 2.976 Å (Ray et al., Metallurgical Transactions 3, 627, 1972; COD 1522778). The relaxed volume is 0.9% larger."], "notes_on_the_results": {"notes": ["Relaxed TiFe: space group Pm-3m, 2 atoms in the primitive cell, 13.30 Å³ per atom, 6.47 g/cm³", "Neighbours: Ti has 8 Fe at 2.59 Å and 6 Ti at 2.99 Å. Fe has 8 Ti at 2.59 Å and 6 Fe at 2.99 Å.", "Formation energy: −0.440 eV per atom, from hcp Ti (space group P6_3/mmc) and ferromagnetic bcc Fe (space group Im-3m).", "Magnetism: no moments. No lower state came from starting with parallel or opposed spins.", "Band gap (BLYP): none, so it is a metal. Its electrons could fill whole bands, but these overlap the next by at least 0.97 eV. The density of states at the Fermi level, averaged over about 0.1 eV, is 0.27 per eV per atom."]}, "run_times": {"this_calculation": ["BLYP single point, 13 runs: from 2 s (2 atoms, 500 k-points, spin-polarised) to 31 s (4 atoms, 1,024 k-points, spin-polarised, light settings) on 4 vCPUs (Intel Xeon), summing to 2.4 min.", "BLYP relaxation, 2 runs (2 atoms): 6 s (3,456 k-points, 5 steps) and 8 s (8,788 k-points, 3 steps) on 4 vCPUs (Intel Xeon).", "BLYP single point with band energies (2 atoms, 13×13×13 k-mesh, bands at 288 k-points): 6 s on 4 vCPUs (Intel Xeon).", "Together these used 11 vCPU-minutes."]}}